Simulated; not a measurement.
{"formula": "Ca4Al2Si2O11", "space_group": "C2", "property": "point defect", "of": {"defect": "N on O's site", "site": ["O", "4c", 0.0163, 0.7931, 0.7535]}, "method": {"name": "HSE06 supercell at one k-point, with the atoms held where r²SCAN left them after a search in PBEsol, and corrected for its size", "program": "VASP 6.6.1, with our DFT code for the band gap and the permittivities, and pydefect 0.10.1 for the correction"}, "notes": ["Each charge's spin was chosen at a k-point that splits degenerate levels, and in PBEsol unless another came close there, so a higher one may be the true one. Only the nearest neighbours are listed, so longer bonds may be left out.", "The remaining notes are on the crystal's structure and ground state.", "The gap in r²SCAN is typically 20 to 30% too narrow, by our tests."], "caution": "Some of these results are doubtful; see the notes after them.", "structure": {"cell": {"a": 9.146, "b": 5.206, "c": 9.125, "beta": 109.52}, "sites": [["Ca", "2a", 0, 0, 0], ["Ca", "2b", 0, 0.5685, 0.5], ["Ca", "4c", 0.2382, 0.5061, 0.2215], ["Al", "4c", 0.1277, 0.507, 0.8793], ["Si", "4c", 0.1095, 0.0157, 0.3389], ["O", "2a", 0, 0.5334, 0], ["O", "4c", 0.0163, 0.7931, 0.7535], ["O", "4c", 0.0203, 0.2893, 0.2812], ["O", "4c", 0.1662, 0.9541, 0.5193], ["O", "4c", 0.2249, 0.2251, 0.9906], ["O", "4c", 0.2483, 0.9957, 0.2622]], "relaxed_in": "r²SCAN", "starting_structure": "a calculated one from the Materials Cloud three-dimensional crystals database, as copied in the data set Massive Atomic Diversity"}, "values": {"host_band_gap_eV": 6.57, "stable_charges": [1, 0, -1], "transition_levels": [{"charges": "+1/0", "above_valence_band_eV": 0.66, "below_conduction_band_eV": 5.91}, {"charges": "0/-1", "above_valence_band_eV": 1.68, "below_conduction_band_eV": 4.89}]}, "ground_state": {"method": "r²SCAN", "program": "our DFT code", "energy_above_hull_meV_per_atom": 34, "magnetic_order": "none"}, "notes_on_the_results": {"notes": ["Charges from +1 to −1 were calculated, in a supercell of 76 atoms whose images lie 10.4 Å apart. There, at one mean-value k-point, away from Γ, VASP relaxed 13 defect structures with PBEsol, and then, with r²SCAN, the best at each charge that the defect held. A relaxation stops, often at its first step in the second functional, once it is predicted to gain under 4 meV more in the first or 8 meV in the second, and that gain is counted. One that runs out of steps may have up to 50 meV left. The size correction (after Kumagai and Oba) uses a static permittivity of 11.6 to 19.1 by axis. Of three sites it is on the one that is lowest at a charge of −1, by 0.64 and 1.09 eV in PBEsol. Its other charges were started only there, and on another site its levels may differ. Of the six sites that O has, only three were calculated.", "VASP then ran HSE06 on three of the defect's structures and on the perfect cell, with the atoms held. Those are the states that were stable in r²SCAN or might become so, and the hybrid hasn't tested any other charge. The valence-band top is the perfect cell's highest level, moved by r²SCAN's step from its k-point to the true top, and the gap of 6.6 eV is HSE06's by our DFT code.", "As the Fermi level rises through the gap, the defect's charge goes from +1 to 0, then −1. (+1/0) lies 0.66 eV above the valence-band top and 5.91 eV below the conduction-band bottom. (0/−1) lies 1.68 eV above the valence-band top and 4.89 eV below the conduction-band bottom.", "Counting from the valence-band top, the study from r²SCAN's energies, in the same gap, has (+1/0) at 0.90 eV; (0/−1) at 1.81 eV.", "At a charge of −1, it has 1 Si at 1.65 Å, 1 Al at 1.89 Å and 3 Ca at 2.45 to 2.48 Å, where O had 1 Si at 1.65 Å, 1 Al at 1.95 Å and 3 Ca at 2.45 to 2.55 Å. At a charge of 0, with one unpaired electron and 72% of the atoms' spin on one N, it has 1 Si at 1.72 Å, 1 Al at 1.95 Å and 3 Ca at 2.55 to 2.58 Å, where O had 1 Si at 1.65 Å, 1 Al at 1.95 Å and 3 Ca at 2.45 to 2.55 Å. At a charge of +1, with two unpaired electrons and 62% of the atoms' spin on one N, it has 1 Si at 1.76 Å, 1 Al at 1.96 Å and 2 Ca at 2.64 Å, where O had 1 Si at 1.65 Å, 1 Al at 1.95 Å and 2 Ca at 2.45 to 2.54 Å.", "At a charge of +1, HSE06 leaves a force of 1.0 eV/Å, net of any in the perfect cell, on an atom, so that state might gain up to some tenths of an eV by relaxing.", "In the study in r²SCAN, the last hole at a charge of +1 is bound hardly more deeply, if at all, than one that traps itself in the perfect crystal, which gains 0.83 eV with its self-interaction avoided. So it may belong or pass to the host, and that charge may not be stable. HSE06 often makes so wide a gap too narrow, by a few tenths of an eV or, in the widest, by over 2 eV, so levels may lie further from one edge or both than is given, and one just inside the true gap may be missed."], "on_the_method": {"known_error": "Only two deep acceptors' levels were checked, which were 0.06 and 0.13 eV deeper than measured."}}, "run_times": {"this_property": ["Our DFT code, r²SCAN single point (19 atoms, 64 k-points): 16 s on 4 vCPUs (AMD EPYC).", "Our DFT code, HSE06 single point with band energies (19 atoms, 24 k-points, bands at 1 k-point): 52 s on 16 vCPUs (AMD EPYC).", "Our DFT code, r²SCAN single point with band energies (19 atoms, 98 k-points, bands at 4 k-points): 20 s on 4 vCPUs (AMD EPYC).", "Our DFT code, r²SCAN DFPT Γ-point phonons, permittivity and Born charges with their ground state (19 atoms, 64 k-points, further k-points of its own for the field's response): 36 s on 16 vCPUs (AMD EPYC).", "pydefect, finite-size charge corrections, 14 runs: 2 to 5 s each on 4 vCPUs, summing to 42 s.", "Its runs, timed or not, include those on the perfect crystal, and the semilocal search for the defect's structures."]}}